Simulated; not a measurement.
{"title": "The residual resistivity of Mo3Al (A15) with O between the sites, 3.1 for each 100 of all its sites", "composition, at.%": {"Al": 24.2, "Mo": 72.7, "O": 3.0}, "the perfect crystal": "Mo3Al (A15), Pm-3n (223)", "series": ["The residual resistivity of Mo3Al (A15) with O between the sites", "The residual resistivity of Mo3Al (A15) with defects, about 3 for each 100 of all the crystal's sites", "The residual resistivity of conductors with O between the sites, about 3 for each 100 of all the crystal's sites"], "method": "The Kubo–Greenwood formula, summed by our own script on the levels and velocities of plane-wave PAW DFT in VASP 6.6.1, in r²SCAN, PBEsol and LDA, all on structures that PBEsol relaxed at 520 eV on 2×2×2 k-points. Each method has one self-consistent run on each cell, on 8 other inequivalent k-points, at 400 eV, with a Gaussian smearing of 0.1 eV and the PBE PAW datasets O, Al and Mo. The runs have no spin, and no moments were tried. A periodic cell conducts perfectly by itself, so each one's conductivity, as a mean over directions, was summed with an added scattering rate η of 0.1 to 0.5 eV (a Lorentzian's half width), and fitted to 1/(ρ + aη) + cη. The result is the cells' mean ρ, and the extrapolation is our own. The atoms are at rest, so it leaves out phonons, as well as grain boundaries, surfaces, spin–orbit coupling and localisation beyond the cell.", "structures found by": "Three supercells of different shapes each had 48 Al and 144 Mo sites. In each, 6 O atoms were put at random, but at least 2.45 Å apart, on images of one place. That place is the lowest that the learned potential PET-MAD found for a lone one, by relaxing it from 6 holes and points between neighbours. Each cell was shaken and relaxed on PET-MAD, and PBEsol then relaxed its atoms and its cell. The disorder is frozen in, and wasn't annealed. We didn't calculate whether the crystal would hold so much, or would hold it in this form, so a real film may instead have other defects, clusters or a second phase.", "our tests": "We compared about 680 of our results with about 3 defects for each 100 sites, in PBEsol, with the dilute limit by another method and program, which they needn't match exactly. In hosts with ample carriers, about 530 defects with no spin gave a median of 0.99 times that limit, with four fifths between 0.78 and 1.22 times, and all between 0.3 and 2.5. Another 70 weak scatterers, whose limit is under 5 µΩ·cm, gave 0.8 to 2.3 times, and 34 that were run with spin 0.2 to 1.9. In semimetals and other hosts with few carriers, 46 gave 0.1 to 3.3 times. That leaves out the cases that we call unresolved and ten whose guests lay in another place, and no larger amount was compared. The functionals share these errors, so their spread is no bound on them.", "lab check": "This method narrowly passed its lab check on crystals. r²SCAN (or PBEsol, for three with moments) was off by a factor of 1.32 on average, where our limit for passing is 1.35, against the measured residual resistivities of 21 crystals with 2 to 26% of vacancies or solutes. It gave 0.6 to 1.3 times the measured value, but 3.5 times for one nitride whose perfect crystal is unstable. It put in the right order all ten pairs that differ only in amount, and whose measured values differ by over 20%. None had interstitials or exchanged atoms, and none was of NiAl, TiN, Ru, Mo, Rh or Ir.", "results": {"r²SCAN": {"the residual resistivity, in µΩ·cm": 66.9, "the same from each cell alone, µΩ·cm": [70.4, 63.6, 66.6], "the same from η of 0.2 to 0.6 eV, µΩ·cm": 74.7, "the same for the perfect crystal, which should give zero, µΩ·cm": 5.1, "states at the Fermi level, per eV and atom": 0.46, "the perfect crystal's states there": 0.4}, "PBEsol": {"the residual resistivity, in µΩ·cm": 68.6, "the same from each cell alone, µΩ·cm": [71.9, 64.8, 68.9], "the same from η of 0.2 to 0.6 eV, µΩ·cm": 77.2, "the same for the perfect crystal, which should give zero, µΩ·cm": 6.0, "states at the Fermi level, per eV and atom": 0.48, "the perfect crystal's states there": 0.4}, "LDA": {"the residual resistivity, in µΩ·cm": 68.8, "the same from each cell alone, µΩ·cm": [72.2, 64.9, 69.2], "the same from η of 0.2 to 0.6 eV, µΩ·cm": 77.5, "the same for the perfect crystal, which should give zero, µΩ·cm": 6.0, "states at the Fermi level, per eV and atom": 0.47, "the perfect crystal's states there": 0.4}}, "the methods' range, as % of their mean": 3, "the resistivity over the number of defects for each 100 of all the sites, µΩ·cm": {"r²SCAN": 21, "PBEsol": 22, "LDA": 22}, "the relaxed cells, in PBEsol": {"density, g/cm³": 8.71, "the perfect crystal's density, g/cm³": 8.84, "swelling over the perfect crystal with as many sites, % by volume (unsure by 0.5 points or more)": 2.2, "a guest's mean number of host atoms within 1.25 times its distance from the second nearest": {"Al": 1.0, "Mo": 3.1}, "the largest principal strain of any cell against the perfect crystal, at equal volumes, % (unsure by up to 2 points)": 0.4, "rms move of the atoms from their sites, Å": 0.09, "shortest and typical distance from an atom of the first element to the nearest of the second, Å": {"O–O": [2.35, 4.81], "O–Al": [1.72, 1.73], "O–Mo": [1.96, 1.98], "Al–Al": [3.97, 4.21], "Al–Mo": [2.53, 2.71], "Mo–Mo": [2.36, 2.46]}}, "the first cell": {"vectors, Å": [[-0.014, -9.9, -9.881], [-0.03, -9.913, 9.894], [-14.799, -0.033, 0.012]], "atoms, Å": [["O", -1.01, -3.28, -2.43], ["O", -0.71, -3.56, -0.12], ["O", -11.19, -9.96, 9.3], ["O", -7.44, -8.76, -2.96], ["O", -10.42, -11.23, 0.04], ["O", -1.93, -17.39, -1.15], ["Al", -9.88, -14.88, 0.02], ["Al", -7.42, -12.4, 2.49], ["Al", -9.91, -9.92, -4.95], ["Al", -7.44, -7.14, -2.33], ["Al", -9.76, -9.63, -0.03], ["Al", -7.42, -7.45, 2.5], ["Al", -9.85, -9.91, 4.92], ["Al", -7.41, -7.45, 7.42], ["Al", -9.9, -14.87, 4.96], ["Al", -7.42, -12.36, 7.43], ["Al", -9.88, -4.94, 0.02], ["Al", -7.41, -2.5, 2.47], ["Al", -9.88, -4.98, 4.95], ["Al", -7.43, -12.44, -2.46], ["Al", -9.61, -9.87, -9.73], ["Al", -7.43, -17.36, 2.47], ["Al", -4.96, -14.89, 0.02], ["Al", -2.5, -12.38, 2.47], ["Al", -4.95, -9.94, -4.93], ["Al", -2.53, -7.55, -2.46], ["Al", -4.94, -9.94, 0.01], ["Al", -2.5, -7.45, 2.45], ["Al", -4.95, -9.93, 4.94], ["Al", -2.6, -7.41, 7.14], ["Al", -4.95, -4.97, -4.94], ["Al", -2.62, -12.32, 7.42], ["Al", -5.04, -5.01, 0.01], ["Al", -2.52, -12.39, -7.35], ["Al", -4.95, -4.99, 4.96], ["Al", -2.5, -12.4, -2.45], ["Al", -4.91, -0.05, 0.01], ["Al", -2.48, -7.42, -7.38], ["Al", -14.82, -14.87, 0.03], ["Al", -12.37, -12.41, 2.5], ["Al", -0.02, -9.9, -4.93], ["Al", -12.4, -7.43, -2.46], ["Al", -0.06, -9.91, 0.0], ["Al", -12.36, -7.44, 2.47], ["Al", -14.8, -9.9, 4.92], ["Al", -12.32, -17.32, -2.5], ["Al", -14.83, -14.9, 4.94], ["Al", -12.33, -12.39, 7.4], ["Al", -14.73, -5.17, 0.03], ["Al", -12.36, -12.41, -7.37], ["Al", -14.82, -14.88, -4.92], ["Al", -12.38, -12.42, -2.48], ["Al", -14.83, -19.77, 0.07], ["Al", -12.36, -17.35, 2.5], ["Mo", -8.65, -14.9, 2.5], ["Mo", -6.19, -14.88, 2.49], ["Mo", -9.88, -12.55, 1.4], ["Mo", -9.87, -12.42, 3.77], ["Mo", -7.36, -11.18, 0.01], ["Mo", -7.42, -13.65, 0.02], ["Mo", -8.81, -10.1, -2.52], ["Mo", -6.06, -10.08, -2.46], ["Mo", -9.95, -7.41, -3.71], ["Mo", -9.93, -7.36, -1.25], ["Mo", -7.41, -6.19, -4.95], ["Mo", -7.42, -8.65, -4.95], ["Mo", -8.65, -9.92, 2.49], ["Mo", -6.19, -9.93, 2.49], ["Mo", -9.9, -7.39, 1.26], ["Mo", -9.88, -7.44, 3.71], ["Mo", -7.45, -6.2, 0.06], ["Mo", -7.37, -8.7, 0.08], ["Mo", -8.63, -9.91, 7.4], ["Mo", -6.17, -9.93, 7.41], ["Mo", -9.86, -7.45, 6.16], ["Mo", -9.85, -17.28, -1.23], ["Mo", -7.42, -6.22, 4.95], ["Mo", -7.41, -8.69, 4.95], ["Mo", -8.67, -4.88, -2.46], ["Mo", -6.18, -4.9, -2.48], ["Mo", -9.89, -12.39, 6.2], ["Mo", -9.84, -2.52, -1.23], ["Mo", -7.41, -11.17, 4.95], ["Mo", -7.43, -13.64, 4.96], ["Mo", -8.66, -4.97, 2.49], ["Mo", -6.2, -4.98, 2.5], ["Mo", -9.86, -2.5, 1.26], ["Mo", -9.89, -12.41, -6.18], ["Mo", -7.36, -1.26, 0.01], ["Mo", -7.42, -3.72, 0.01], ["Mo", -8.65, -14.9, -2.47], ["Mo", -6.19, -14.88, -2.46], ["Mo", -9.89, -12.43, -3.75], ["Mo", -9.91, -12.55, -1.35], ["Mo", -7.42, -11.22, -4.95], ["Mo", -7.43, -13.66, -4.94], ["Mo", -8.63, -9.92, -7.35], ["Mo", -6.18, -9.92, -7.39], ["Mo", -9.89, -17.32, 1.27], ["Mo", -9.87, -7.43, -6.16], ["Mo", -7.42, -16.12, 0.02], ["Mo", -7.36, -18.58, 0.0], ["Mo", -3.74, -14.86, 2.51], ["Mo", -1.27, -14.85, 2.49], ["Mo", -4.96, -12.41, 1.26], ["Mo", -4.95, -12.4, 3.72], ["Mo", -2.5, -11.15, 0.01], ["Mo", -2.5, -13.59, 0.03], ["Mo", -3.69, -9.97, -2.46], ["Mo", -1.25, -9.94, -2.47], ["Mo", -4.92, -7.43, -3.7], ["Mo", -4.96, -7.46, -1.22], ["Mo", -2.48, -6.22, -4.93], ["Mo", -2.49, -8.7, -4.94], ["Mo", -3.73, -9.92, 2.48], ["Mo", -1.26, -9.91, 2.47], ["Mo", -4.96, -7.46, 1.25], ["Mo", -4.95, -7.46, 3.71], ["Mo", -2.54, -6.24, 0.01], ["Mo", -2.5, -8.7, 0.02], ["Mo", -3.73, -9.91, 7.41], ["Mo", -1.23, -9.91, 7.37], ["Mo", -4.99, -7.46, 6.18], ["Mo", -5.01, -17.36, -1.21], ["Mo", -2.47, -6.19, 4.89], ["Mo", -2.48, -8.69, 4.89], ["Mo", -3.74, -5.02, -2.46], ["Mo", -1.34, -5.21, -2.54], ["Mo", -4.97, -12.41, 6.19], ["Mo", -4.94, -2.51, -1.21], ["Mo", -2.48, -11.16, 4.94], ["Mo", -2.53, -13.64, 4.9], ["Mo", -3.74, -4.98, 2.48], ["Mo", -1.27, -4.99, 2.53], ["Mo", -4.95, -2.51, 1.27], ["Mo", -4.97, -12.42, -6.15], ["Mo", -2.46, -1.26, 0.05], ["Mo", -2.67, -3.83, 0.1], ["Mo", -3.72, -14.86, -2.46], ["Mo", -1.25, -14.8, -2.49], ["Mo", -4.96, -12.42, -3.69], ["Mo", -4.95, -12.44, -1.21], ["Mo", -2.49, -11.17, -4.91], ["Mo", -2.5, -13.63, -4.93], ["Mo", -3.73, -9.93, -7.35], ["Mo", -1.26, -9.91, -7.38], ["Mo", -4.96, -17.36, 1.26], ["Mo", -4.95, -7.45, -6.16], ["Mo", -2.5, -15.98, 0.14], ["Mo", -2.54, -18.72, 0.19], ["Mo", -13.6, -14.87, 2.5], ["Mo", -11.12, -14.88, 2.5], ["Mo", -14.83, -12.41, 1.24], ["Mo", -14.82, -12.39, 3.68], ["Mo", -12.41, -11.13, 0.01], ["Mo", -12.38, -13.66, 0.02], ["Mo", -13.61, -9.94, -2.45], ["Mo", -11.19, -9.92, -2.52], ["Mo", -0.03, -7.44, -3.71], ["Mo", -0.05, -7.46, -1.25], ["Mo", -12.34, -6.21, -4.93], ["Mo", -12.36, -8.69, -4.93], ["Mo", -13.58, -9.93, 2.46], ["Mo", -11.12, -9.9, 2.52], ["Mo", -0.04, -7.46, 1.24], ["Mo", -14.81, -7.45, 3.7], ["Mo", -12.33, -6.24, 0.01], ["Mo", -12.4, -8.69, 0.01], ["Mo", -13.58, -9.85, 7.37], ["Mo", -11.05, -9.88, 7.32], ["Mo", -14.78, -7.43, 6.16], ["Mo", -14.75, -17.31, -1.26], ["Mo", -12.34, -6.2, 4.93], ["Mo", -12.33, -8.68, 4.92], ["Mo", -13.55, -4.96, -2.48], ["Mo", -11.13, -4.96, -2.47], ["Mo", -14.71, -12.32, 6.07], ["Mo", -14.61, -2.21, -1.24], ["Mo", -12.33, -11.14, 4.93], ["Mo", -12.36, -13.63, 4.95], ["Mo", -13.6, -4.99, 2.49], ["Mo", -11.12, -4.97, 2.49], ["Mo", -0.03, -2.38, 1.38], ["Mo", -0.03, -12.37, -6.11], ["Mo", -12.45, -1.37, 0.08], ["Mo", -12.31, -3.77, 0.03], ["Mo", -13.59, -14.88, -2.45], ["Mo", -11.12, -14.88, -2.47], ["Mo", -0.03, -12.38, -3.68], ["Mo", -14.82, -12.41, -1.21], ["Mo", -12.37, -11.17, -4.92], ["Mo", -12.36, -13.65, -4.93], ["Mo", -13.56, -9.91, -7.37], ["Mo", -11.12, -9.92, -7.33], ["Mo", -14.83, -17.34, 1.33], ["Mo", -14.81, -7.46, -6.15], ["Mo", -12.37, -16.07, 0.03], ["Mo", -12.47, -18.45, 0.01]]}, "run_times": ["relaxations with the learned potential PET-MAD, and not DFT, 5 runs (57 to 198 atoms): 30 to 3,078 s each on 4 vCPUs (AMD EPYC, Intel Xeon).", "PBEsol relaxation, in VASP, 7 runs (192 to 198 atoms): 648 to 7,287 s each on 32 vCPUs (AMD EPYC, Intel Xeon).", "r²SCAN single point with optical matrix elements, in VASP, 6 runs (192 to 198 atoms): 1,493 to 2,842 s each on 32 vCPUs (AMD EPYC, Intel Xeon).", "PBEsol single point with optical matrix elements, in VASP, 6 runs (192 to 198 atoms): 823 to 1,822 s each on 32 vCPUs (AMD EPYC, Intel Xeon).", "LDA single point with optical matrix elements, in VASP, 6 runs (192 to 198 atoms): 1,009 to 2,386 s each on 32 vCPUs (AMD EPYC, Intel Xeon)."]}